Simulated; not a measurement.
{"formula": "VPS4", "space_group": "C2/m", "property": "relaxed structure and formation energy", "method": {"name": "r²SCAN+rVV10", "program": "dft", "known_error": "On layered crystals in our tests, it missed measured formation enthalpies by 0.08 eV per atom and volumes by 1.9% on average. Its competing phases and elements may have used any of our builds. Put on one zero, their energies agreed within 0.13 meV per atom in nine of ten, but about one magnetic run in fifty ended in another state."}, "notes": ["A learned potential took the relaxation's first steps, and DFT finished it. No distortion of lower symmetry was looked for, except any that an order of spins or orbitals brings, so the crystal may be unstable against one.", "The hull is built from a list of measured and predicted phases of these elements, in the same method. Most of those were relaxed by a learned potential and then loosely by DFT, which in a few left the potential's cell as it was.", "In our tests the cohesive energies of 22 transition metals missed by 0.4 eV per atom on average, and a compound carries its elements' errors in proportion.", "A label such as S1 counts that element's sites, in the structure's order.", "The formation energy is relative to bcc V, black P (measured enthalpies usually start from red P or else from white P, which lies higher) and orthorhombic S₈.", "Its gap is called direct or indirect in the zone of the magnetic cell, which is twice as large as the crystal's primitive cell and folds its bands.", "r²SCAN+rVV10 can choose the wrong magnetic order, or give one to a crystal that really has none."], "caution": "Some of these results are doubtful; see the notes after them.", "structure": {"cell": {"a": 12.694, "b": 3.263, "c": 5.933, "beta": 116.87}, "sites": [["V", "2a", 0, 0, 0], ["P", "2d", 0, 0.5, 0.5], ["S", "4i", 0.1156, 0, 0.774], ["S", "4i", 0.3856, 0, 0.7003]], "relaxed_in": "r²SCAN+rVV10", "before_relaxation": {"source": "a calculated one from the Alexandria database", "space_group": "C2/m", "cell": {"a": 13.936, "b": 3.275, "c": 5.913, "beta": 113.87}, "sites": [["V", "2a", 0, 0, 0], ["P", "2d", 0, 0.5, 0.5], ["S", "4i", 0.103, 0, 0.7709], ["S", "4i", 0.396, 0, 0.7176]]}}, "values": {"formation_energy_eV_per_atom": -0.614, "energy_above_hull_meV_per_atom": 58, "cohesive_energy_eV_per_atom": 4.08, "band_gap_eV": 0.18, "gap_is_direct": true, "least_direct_gap_eV": 0.18, "density_g_per_cm3": 3.18, "volume_Å3_per_atom": 18.27, "magnetic_order": "antiferromagnetic", "kind_of_order_is_decided_in_this_method": true, "net_moment_μB_per_formula_unit": 0.0, "dimensions_of_bonding": 2, "is_polar": false, "nearest_neighbours_Å": {"P–S": 2.25, "V–S": 2.37}, "neighbours": {"V": "6 S (4 at 2.37 and 2 at 2.39 Å) [VS₆ octahedron, angles 84 to 96°]", "P": "6 S (2 at 2.25 and 4 at 2.30 Å)", "S1": "2 P at 2.30 Å and 1 V at 2.39 Å", "S2": "1 P at 2.25 Å and 2 V at 2.37 Å"}, "shortest_distances_of_other_pairs_Å": {"V–V": 3.26}, "lowest_mixture_of_other_formulas": [{"formula": "V2P4S13", "space_group": "P-1", "share_of_atoms": 0.754, "formation_energy_eV_per_atom": -0.515, "structure_is_from": "the Materials Project"}, {"formula": "V5S8", "space_group": "C2/m", "share_of_atoms": 0.206, "formation_energy_eV_per_atom": -1.218, "structure_is_from": "the Materials Project"}, {"formula": "VPS3", "space_group": "C2/m", "share_of_atoms": 0.04, "formation_energy_eV_per_atom": -0.792, "structure_is_from": "the Materials Project"}], "energy_above_that_mixture_meV_per_atom": 57}, "notes_on_the_results": {"notes": ["Through its 6 S, V shares edges with 2 V and 4 P. Through its 6 S, P shares edges with 4 V and 2 P.", "The strongest bonds, judged by their lengths, form layers, and the shortest contact between those is S–S at 3.57 Å.", "The crystal lies 58 meV per atom above another structure of this formula, one built by analogy in space group C2/m too but 13% larger in volume. That structure has a formation energy of −0.672 eV per atom and 20.7 Å³ per atom, and is listed with 12 atoms in its primitive cell. On its own mesh of k-points, that structure's gap is 0.6 eV in r²SCAN+rVV10 (a full calculation may find another magnetic order, and a gap that differs by about 1 eV).", "Calculated moments can open a gap as narrow as this crystal's in one that is really a metal, as r²SCAN's do in TaSe₂, though a real gap may also be wider."]}, "run_times": {"relaxation_and_ground_state": ["The learned potential PET-OMat, first guess at the structure, which DFT may not use (6 atoms): 11 s on 4 vCPUs (AMD EPYC).", "r²SCAN+rVV10 single point, 3 runs (6 atoms): from 9 s (288 k-points, spin-polarised, light settings) to 16 s (288 k-points, light settings) on 4 vCPUs, summing to 37 s.", "r²SCAN+rVV10 single point, 13 runs (spin-polarised, light settings): from 4 s (6 atoms, 324 k-points) to 10 s (12 atoms, 144 k-points) on 16 vCPUs, summing to 78 s.", "r²SCAN+rVV10 relaxation, 6 runs (spin-polarised): from 14 s (6 atoms, 384 k-points, 6 steps) to 21 s (12 atoms, 6×6×6 k-mesh, 7 steps) on 16 vCPUs, summing to 1.7 min.", "r²SCAN+rVV10 single point with band energies, 2 runs (12 atoms, 6×6×6 k-mesh, spin-polarised): 11 s (bands at 14 k-points) and 18 s (bands at 260 k-points) on 16 vCPUs.", "Together these used 58 vCPU-minutes."]}}